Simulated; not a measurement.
{"property": "binding energies and charge levels of a defect pair", "host": "zinc-blende InP", "formula": "InP", "space_group": "F-43m", "defect": "Mg on a site of In next to Se on a site of P", "symbol": "Mg_In–Se_P", "method": "The defects' values and the gaps are calculated by DFT, and not measured. The main ones are the hybrid HSE06's, with r²SCAN's beside them where those were obtained. The program is the DFT code, a plane-wave PAW code, at 420 eV, with one mean-value k-point in each supercell. In every functional the cell is held at r²SCAN's lattice, and the host's sites and the distances between them are r²SCAN's. At each charge r²SCAN relaxed many starts in the small cell (sites, bonds made or broken, spins and random moves), and the best of those in the main cell. HSE06 then relaxed the best few at the charges that might be stable, with further starts where a carrier might settle on one atom. In the main cell the lowest states' energies add r²SCAN's change from that k-point to a 2×2×2 mesh. Charged cells have Kumagai and Oba's correction (Phys. Rev. B 89, 195205), by our own code, with the static permittivity. Band edges are the perfect crystal's in the same functional, a hybrid's from a coarse mesh plus r²SCAN's change to a fine one, and they aren't shifted to the measured gap. As a check of the size, r²SCAN's lowest structures were relaxed again in the large cell. There is no spin–orbit coupling, dispersion term or vibrational energy. Each run's spin is collinear and fixed. Open shells with no net spin were tried only on dangling bonds in a covalent crystal, or where some moments had turned over by themselves. Holes on separate anions were mostly tried only with parallel spins, so their net spin is undecided.", "known_error": "Against 60 measured levels of pairs, most of them in Si and none a deep one in an oxide, this method's HSE06 missed by 0.09 eV on average and by at most 0.42, so close levels or spins may be in the wrong order, and 14 of the 60 came out metastable or at or beyond a band's edge. Against 18 measured binding energies HSE06 missed by 0.21 eV on average and by at most 0.74, nearly always binding too strongly. Other functionals' values weren't checked against measurements. Levels in wide-gap oxides and nitrides are probably less sure, since they move with the share of exact exchange. The large cell moved about 95% of r²SCAN's levels and bindings by 0.09 eV or less, though it tends to move a layered host's further. Searching 61 defects again, with three times the random moves, found a lower state in HSE06 for 5 of them, by 0.2 to 0.5 eV, and at 7 of 183 stable charges.", "definitions": "The two parts are nearest neighbours of their kinds of site, and an interstitial lies beside its partner or on an atom beside it. A binding energy is the separate parts' energy less the pair's, so it's positive where they attract. At a fixed charge the parts share it in the cheapest way that their counted states allow, which may leave a hole (h⁺) or an electron (e⁻) to the crystal. At a given Fermi level each has its own stable charge, and electrons come and go at that level. A neutral defect is the lowest of its neutral state and its charged ones with their carriers given to the crystal, at the band's edge or self-trapped. Each charge has the lowest sites, shape and spin that were found for it, so a level may join states on unlike sites. Levels are thermodynamic. Stable charges, structures and unlabelled values are HSE06's. A level at or just beyond an edge is of a localised state, and may lie inside the real gap, above all where HSE06's is too narrow. Another functional's values are for the same charges, from its own valence band, and may lie outside its own gap. They're left out where no such state was obtained in it, or its lowest isn't counted. A state isn't counted if a carrier has over 30% of its weight spread on the far half of the atoms, so shallow, hydrogen-like levels are missing, and such a donor or acceptor shows as charged across the gap. Nor is one in which the host breaks down at an extreme charge, by joining its anions with more holes than the parts bring or by further atoms leaving their sites, though most that have a milder charge's shape do count, as do most pairs with v_O at +2. Such states weren't searched in full. A state's energy is its cell's less the perfect cell's, with its electrons exchanged at the valence band's top and no reservoir for its atoms. Its nearest atoms are in Å from its middle. An atom's moment is the spin in its share of the cell, which can be a neighbour's dangling bond's. A small v is a vacancy.", "notes_with_values_in_HSE06_unless_they_name_another_method": [], "band_gap_eV": {"HSE06": 1.35, "r2SCAN": 1.03}, "binding_energies": {"at_fixed_charge": [{"reaction": "Mg_In(-1) + Se_P(+1) → Mg_In–Se_P(0)", "binding_eV": {"HSE06": 0.54, "r2SCAN": 0.53, "r2SCAN_in_the_large_cell": 0.53}}], "by_fermi_level_in_HSE06": [{"fermi_level": "the valence band's top", "reaction": "Mg_In(-1) + Se_P(+1) → Mg_In–Se_P(0)", "binding_eV": {"HSE06": 0.54}}, {"fermi_level": "mid-gap", "reaction": "Mg_In(-1) + Se_P(+1) → Mg_In–Se_P(0)", "binding_eV": {"HSE06": 0.54}}, {"fermi_level": "the conduction band's bottom", "reaction": "Mg_In(-1) + Se_P(+1) → Mg_In–Se_P(0)", "binding_eV": {"HSE06": 0.54}}], "between_neutral_defects_in_HSE06": {"binding_eV": {"HSE06": 1.89}, "with_their_carriers_in_the_crystal": ["Mg_In(-1)", "Se_P(+1)"]}, "further_apart_in_r2SCAN": {"charge": 0, "about": "Some pairings beyond nearest neighbours, on the nearest pair's kinds of site, each relaxed once at its spin, with no search. A negative energy means that it's bound more strongly.", "pairings": [{"sites_apart_Å": 4.9, "energy_above_the_nearest_pair_eV": {"r2SCAN": 0.29}}]}}, "stable_charges_in_HSE06": [0], "charge_transition_levels": [], "parts_alone": {"Mg_In": {"stable_charges_in_HSE06": [-1], "charge_transition_levels": []}, "Se_P": {"stable_charges_in_HSE06": [1], "charge_transition_levels": []}}, "states": [{"method": "HSE06, with r²SCAN's change to the finer mesh in its energy", "charge": 0, "stable_for_fermi_levels_eV": [0.0, 1.35], "net_spin_μB": 0, "structure": "One Se lies on a 4-fold site of P, with 1 Mg at 2.66 Å and 3 In at 2.70 Å. One Mg lies on a 4-fold site of In, with 3 P at 2.51 Å and 1 Se at 2.66 Å. Those two atoms are 2.66 Å apart.", "energy_eV": {"HSE06": -1038.107}, "of_which_Kumagai_Oba_correction_eV": 0, "nearest_atoms": ["Se -0.77 0.77 -0.77", "Mg 0.77 -0.77 0.77", "P -0.75 -2.18 2.18", "P 2.18 0.75 2.18", "P 2.18 -2.18 -0.75", "In -2.32 -0.81 -2.32", "In 0.81 2.32 -2.32", "In -2.32 2.32 0.81"]}], "search": {"charges_tried": [-2, -1, 0, 1, 2], "r2SCAN_relaxations_in_the_small_cell": 275, "r2SCAN_relaxations_in_the_main_cell": 13, "HSE06_relaxations": 1}, "host_crystal": {"lattice": "relaxed in r²SCAN", "primitive_cell_Å": ["2.9536 -2.9536 0.0000", "-2.9536 0.0000 -2.9536", "2.9536 2.9536 0.0000"], "atoms_Å": ["In 0.0000 0.0000 0.0000", "P 1.4768 -1.4768 -1.4768"], "static_permittivity_in_r2SCAN_xx_yy_zz": [12.7, 12.7, 12.7], "supercells": {"small": {"atoms": 64, "nearest_image_Å": 11.8}, "main": {"atoms": 216, "nearest_image_Å": 17.7, "matrix": [[-3, -6, -3], [-3, 0, 3], [-3, 0, -3]], "k_point": [0.23, -0.23, -0.25]}, "large": {"atoms": 512, "nearest_image_Å": 23.6}}}, "run_times": ["search of many r²SCAN relaxations, four at a time, in the small cell, 9 runs (64 atoms): 757 to 2,867 s each on 16 vCPUs (AMD EPYC).", "r²SCAN relaxation, in the main cell, 15 runs: 4 to 13 s each on one H100.", "HSE06 band edges, in the primitive cell (2 atoms): 10 s on 32 vCPUs (AMD EPYC).", "r²SCAN band edges, in the primitive cell, 2 runs (2 atoms): 5 to 24 s each on 32 vCPUs (AMD EPYC).", "HSE06 relaxation, in the main cell, 2 runs: 12 to 15 s each on one H100.", "r²SCAN single point, in the main cell on 2×2×2 k-points, 6 runs: 9 s each on one H100.", "r²SCAN single point, in the main cell: 5 s on one H100.", "r²SCAN relaxation, in the large cell, 2 runs: 12 to 20 s each on one H100."]}